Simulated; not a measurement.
{"formula": "ZnGa4", "space_group": "Fmmm", "property": "orbital make-up of the electronic states", "method": {"name": "r²SCAN, with Löwdin's projections of the states", "program": "our DFT code", "known_error": "In our tests on 61 crystals, our DFT code and VASP agreed within 0.05 eV on a centre and 1 point on a share nine times in ten, but another choice of orbitals often changes a share by 10 to 60% of itself, and typically moves a centre by 0.1 eV, or by 0.3 for an early metal's d and 0.7 for a metal's p."}, "notes": ["Our DFT code projects the states on free atoms' orbitals, made orthogonal by Löwdin's method, and our own script averages over energy, so counts and shares are approximate.", "A shell's centre is the mean energy of the middle 80% of its filled states, over all its element's atoms, and its marks are the means around their 10% and 90% points. Its count includes its share of the bonds, so a formally empty shell has one too.", "In our tests against measurement (in arXiv:1505.05245 and arXiv:2007.11150), r²SCAN put the d states of Zn and Cd 1.6 to 3.2 eV too high.", "Energies are from the Fermi level, and states are counted down to −17 eV. A shell may have gaps between its marks, so its centre is a mean and needn't be a level. Weight in a distant band can pull a mark far out, and the centre too.", "Densities of states are of both spins, and are converged to about 5%, except beside narrow peaks and in dips. Those at the Fermi level are averaged over about 0.1 eV, so beside a steep edge they take in its tail.", "The rest of the states lies in shells that aren't named, such as most elements' outer s, or in no orbital, as between the atoms. Most metals' empty p shells aren't projected on, so their neighbours' counts and shares take in part of that weight."], "caution": "The crystal's structure or ground state is in some doubt; see the notes after the results.", "values": {"filled_shells": {"Zn 3d": {"electrons_per_atom": 10.0, "centre_eV": -7.79, "lower_mark_eV": -8.2, "upper_mark_eV": -7.3}, "Ga 4s": {"electrons_per_atom": 1.2, "centre_eV": -5.46, "lower_mark_eV": -10.2, "upper_mark_eV": -1.1}, "Ga 4p": {"electrons_per_atom": 1.9, "centre_eV": -4.41, "lower_mark_eV": -9.3, "upper_mark_eV": -0.7}}, "states_at_the_fermi_level_per_eV_per_atom": 0.37, "mean_states_per_eV_per_atom_in_ranges_from_the_fermi_level": {"−1.5 to 0 eV": 0.35, "−0.3 to 0 eV": 0.36, "0 to 0.3 eV": 0.39, "0 to 1.5 eV": 0.37}, "shares_at_the_fermi_level_percent": {"Ga 4p": 60, "Ga 4s": 24, "the rest": 15}, "states_at_the_fermi_level_per_eV_per_atom_of_its_element": {"Zn 3d": 0.009, "Ga 4s": 0.11, "Ga 4p": 0.27}}, "structure": {"cell": {"a": 2.694, "b": 5.188, "c": 25.08}, "sites": [["Zn", "4a", 0, 0, 0], ["Ga", "8i", 0, 0, 0.1984], ["Ga", "8i", 0, 0, 0.4042]], "relaxed_in": "r²SCAN", "starting_structure": "a calculated one from the Alexandria database"}, "ground_state": {"method": "r²SCAN", "program": "our DFT code", "energy_above_hull_meV_per_atom": 148, "magnetic_order": "none"}, "notes_on_the_results": {"notes": ["Within 1.5 eV of the Fermi level the density of states, per eV and atom and averaged over about 0.1 eV, is highest (0.39) at +0.20 eV. Within 1.5 eV of the Fermi level it is lowest (0.31) at the lower end of that range.", "The remaining notes are on the crystal's structure and ground state.", "Another structure of this formula, one from Alexandria in space group P4/mcc, lies 32 meV per atom below the crystal."]}, "run_times": {"this_property": ["Our DFT code, r²SCAN single point with density of states (5 atoms, 15×15×15 k-mesh, 27×27×27 k-mesh for the density of states): 39 s on 16 vCPUs (AMD EPYC)."]}}